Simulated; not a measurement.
{"formula": "Hg2SnBr2", "space_group": "R-3m", "property": "electric field gradients and quadrupole couplings", "method": {"name": "r²SCAN+rVV10", "program": "dft", "known_error": "These runs use's own PAW data, which differ from the ground state's."}, "notes": ["The gradients are for atoms at rest. Vzz is the tensor's principal value of largest size. A coupling is the size of eQVzz/h, for the isotope's tabulated quadrupole moment Q (Stone, IAEA, INDC(NDS)-0833, 2021).", "Spin–orbit coupling is left out, which can move the gradients at and beside Hg and Sn. In our tests it moved some heavy elements' by next to nothing, and Bi's in Bi₂Se₃ by over half.", "We haven't compared a gradient at Hg with measurement, so the known error doesn't cover it.", "The remaining notes are on the crystal's structure and ground state.", "The gap in r²SCAN+rVV10 is typically 20 to 30% too narrow, by our tests."], "structure": {"cell": {"a": 4.178, "c": 33.563}, "sites": [["Hg", "6c", 0, 0, 0.1364], ["Sn", "3a", 0, 0, 0], ["Br", "6c", 0, 0, 0.3856]], "relaxed_in": "r²SCAN+rVV10", "starting_structure": "a calculated one from the Alexandria database"}, "values": {"sites": {"Hg": {"Vzz_1e21_V_per_m2": -2.76, "asymmetry": 0.0, "Vzz_axis": "along c", "isotope": "201Hg", "quadrupole_coupling_size_MHz": 25.8, "highest_NQR_line_MHz": 12.9}, "Sn": {"Vzz_1e21_V_per_m2": 1.75, "asymmetry": 0.0}, "Br": {"Vzz_1e21_V_per_m2": 2.92, "asymmetry": 0.0, "isotope": "79Br", "quadrupole_coupling_size_MHz": 21.8, "highest_NQR_line_MHz": 10.9}}}, "ground_state": {"method": "r²SCAN+rVV10", "program": "dft", "energy_above_hull_meV_per_atom": 135, "magnetic_order": "none"}, "run_times": {"this_property": ["r²SCAN+rVV10 single point with electric field gradients (5 atoms, 338 k-points): 25 s on 4 vCPUs (Intel Xeon)."]}}